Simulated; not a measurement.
{"formula": "MgHgTe2", "space_group": "P3m1", "property": "spontaneous polarisation and its reversal", "method": {"name": "r²SCAN+rVV10, with a search for a non-polar structure from which the Berry phase could be followed, at 0 K", "program": "The DFT code, with our own scripts for that search", "known_error": "In our tests on eight crystals a second program repeated the reference's energy within about 4 meV per atom, but those references all had sound paths to their crystals, and lay less than 200 meV per atom above them."}, "notes": ["The reference was relaxed with its symmetry held, and is given with its own axes, origin and order of sites.", "The search went on to far references, which take a large shear, or a shift of over 1.2 Å for some atom or 0.56 Å as a root mean square.", "References were sought only in the crystal's primitive cell. An antipolar order that needs a larger cell wasn't tried, and could lie far lower, even below the crystal.", "The values leave out spin–orbit coupling.", "The remaining notes are on the crystal's structure and ground state.", "The ground state's two gaps alone don't show whether spin–orbit coupling has inverted the bands.", "Without spin–orbit coupling, a narrow gap in r²SCAN+rVV10 of a compound of Sb, Te, Hg or Tl can be too wide as well as too narrow.", "With spin–orbit coupling a gap in r²SCAN+rVV10 is usually too narrow, unless the bands are inverted, so it needn't be nearer the real one than the gap without."], "caution": "Some of these results are doubtful; see the notes after them.", "values": {"spontaneous_polarisation_μC_per_cm2": null, "switching_barrier_upper_bound_meV_per_atom": null, "polar_well_depth_upper_bound_meV_per_atom": null, "ideal_switching_field_upper_bound_MV_per_cm": null, "reference_energy_above_the_crystal_meV_per_atom": 128, "reference_structure": {"space_group": "P-6m2", "cell": {"a": 4.834, "c": 6.558}, "sites": [["Mg", "1a", 0, 0, 0], ["Hg", "1d", "1/3", "2/3", 0.5], ["Te", "1b", 0, 0, 0.5], ["Te", "1c", "1/3", "2/3", 0]]}}, "structure": {"cell": {"a": 4.589, "c": 7.479}, "sites": [["Mg", "1a", 0, 0, 0], ["Hg", "1b", "1/3", "2/3", 0.4932], ["Te", "1a", 0, 0, 0.6251], ["Te", "1b", "1/3", "2/3", 0.1143]], "relaxed_in": "r²SCAN+rVV10", "starting_structure": "a calculated one from the Alexandria database"}, "ground_state": {"method": "r²SCAN+rVV10", "program": "dft", "energy_above_hull_meV_per_atom": 15, "magnetic_order": "none"}, "notes_on_the_results": {"notes": ["No polarisation or barrier is given. The reference is a non-polar structure halfway to the reversed crystal, but it has no gap, or one under 0.15 eV, in r²SCAN+rVV10 (whose gaps are usually too narrow). Each atom is taken straight to a nearby place of its kind in the reversed copy, so routes on which a group turns far, and most on which layers slide, aren't tried.", "With no path to it, a reference this high says little of how firmly the crystal is polar, and no depth is given for the polar well.", "A far one, in space group P4/mmm, lies 77.2 meV per atom above the crystal. It gives no polarisation, since it has no gap, or one under 0.15 eV, in r²SCAN+rVV10 (whose gaps are usually too narrow).", "A far one, in space group C2/m, lies 83.5 meV per atom above the crystal. It gives no polarisation, since it has no gap, or one under 0.15 eV, in r²SCAN+rVV10 (whose gaps are usually too narrow)."]}, "run_times": {"this_property": ["r²SCAN+rVV10 relaxation, 4 runs (4 atoms): from 11 s (384 k-points, 5 steps) to 18 s (144 k-points, 12 steps) on 4 vCPUs (AMD EPYC), summing to 56 s.", "r²SCAN+rVV10 relaxation, 6 runs (4 atoms): from 13 s (1,936 k-points, 4 steps) to 18 s (360 k-points, 8 steps) on 16 vCPUs (AMD EPYC), summing to 88 s.", "The learned potential PET-OMat, screening of polarisation-switching paths (4 atoms, 2 paths): 19 s on 4 vCPUs (AMD EPYC).", "r²SCAN+rVV10 single point with band energies (4 atoms, 224 k-points, bands at 503 k-points): 9 s on 16 vCPUs (AMD EPYC).", "r²SCAN+rVV10 single point with band energies (4 atoms, 224 k-points, bands at 14 k-points): 9 s on 4 vCPUs (AMD EPYC).", "Together these used 31 vCPU-minutes."]}}